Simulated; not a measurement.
{"film": "amorphous In–Ga–Zn oxide (In:Ga:Zn = 1:1:2)", "defect": "none", "method": "Plane-wave PAW DFT in VASP 6.6.1, with the potentials In_d, Ga_d_GW, Zn, O and H, at 450 eV, in a periodic amorphous cell of about 72 metal atoms, made self-consistent at the one k-point (¼, ¼, ¼). Each run begins with a rough one in PBEsol, which in a charged cell gives a BRMIX warning, as it starts from neutral atoms. Every run is a single point at a structure that r²SCAN relaxed in our DFT code, in a cell that a learned potential had quenched. r²SCAN and LAK are meta-GGAs, and HSE06 is a screened hybrid. A shift is a core electron's binding energy, as XPS sees it, less its element's mean in the perfect cell. An initial-state shift has no hole, and is that of the depth of r²SCAN's 1s level, for the metals too. A shift with the hole comes from the cost in total energy of taking an electron from one atom's O 1s, In 3d, Ga 2p or Zn 2p shell and out of the cell, while the valence electrons relax, without spin, and the atoms and the other core electrons are held. That cost less the 1s level's depth is set against its mean over eight O, or two atoms of that metal, drawn at random from the perfect cell, and the difference is added to the initial-state shift. So a cell's drawn atoms of one element have the same mean shift in every method, and the methods' agreement on the metals is partly by construction. The crystals were relaxed in r²SCAN in VASP, and then run likewise. In, Ga and Zn count as bonded to O within 2.65, 2.35 and 2.5 Å, and to H within 2.45, 2.2 and 2.25, and H to O within 1.3.", "film's_making": "The film is modelled by 8 cubic, periodic and stoichiometric cells of 162 atoms, with no surface and no hydrogen of their own. A learned potential cooled each from a melt, at 30 K/ps from 1,900 to 700 K, at no pressure. Most compositions were cooled more slowly, but those like this one then tend to crystallise. r²SCAN relaxed the cells to zero pressure, though a cube keeps a shear stress of about 1 GPa, and aged them: it put a vacancy (neutral, and +2) or a proton at each O, or a hydride beside each metal atom, relaxed, undid that and relaxed again, and kept any form that was over 0.04 eV lower with no O–O or metal–metal bond. A wider search can still find lower ones. A sputtered or ALD film isn't made so, and its structure may differ.", "known_errors": "An initial-state shift can have the wrong sign beside a defect: in our first 450 or so defects, r²SCAN's hole added 0.4 to 1.0 eV at a hydroxyl, and took 0.3 to 1.0 eV from a metal with trapped electrons, 0.2 ± 0.1 from a hydride's metal and 0.1 ± 0.2 from an O beside a vacancy. Beside a charged defect that was alone, with no free carriers, the shifts would be roughly 0.2 eV higher for each positive charge and lower for each negative one, which can be 100% of them, and that isn't added. The few drawn atoms leave the zero of the shifts with a hole unsure by about 0.04 eV, or 8% of a shift of 0.5 eV. In five defects' cells, a cutoff of 600 eV or four k-points moved r²SCAN's shifts by at most 0.01 eV, or 2% of their mean size. Between gases, such shifts were within about 5% of those of PySCF with all electrons, though each metal had only two or three gases. No larger cell was tried, and no second code has repeated a film.", "lab_check": "Against hydroxyls' measured O 1s shifts in eight crystalline hydroxides and oxyhydroxides, r²SCAN's were 14% (0.16 eV) off on average, mostly too small, which passes our bar of 25%. LAK's and HSE06's were 12% off. In amorphous InGaZnO₄, ZnGa₂O₄ and ZnAl₂O₄, seven separations of O 1s from a metal's line, less the same in that metal's own oxide, were 92% (0.23 eV) off in r²SCAN, which misses that bar, though the sources themselves scatter by 0.1 to 0.3 eV. The shifts of metal–metal bonds in GaSe and InSe had the right sign and were 33% too small, but are too few for a test. No shift at a vacancy or a hydride was checked.", "series": "XPS shifts: perfect cells of amorphous In–Ga–Zn oxide (In:Ga:Zn = 1:1:2)", "cell": {"name": "cell 1", "atoms": "In18 Ga18 Zn36 O90", "side_Å": 12.81, "film's_density_g/cm³": 5.67}, "atoms": [{"line": "In 3d of atom 3", "neighbours": "O at 2.10, 2.14, 2.19, 2.20, 2.22 and 2.30 Å; nearest metal Zn at 2.96 Å", "initial-state_shift_in_r²SCAN_eV": -0.27, "shift_with_the_hole_eV": {"r²SCAN": -0.33, "LAK": -0.32, "HSE06": -0.32}}, {"line": "In 3d of atom 9", "neighbours": "O at 2.08, 2.11, 2.13, 2.17, 2.21 and 2.27 Å; nearest metal Ga at 2.89 Å", "initial-state_shift_in_r²SCAN_eV": -0.66, "shift_with_the_hole_eV": {"r²SCAN": -0.61, "LAK": -0.61, "HSE06": -0.62}}, {"line": "Ga 2p of atom 22", "neighbours": "O at 1.85, 1.88, 1.95, 1.96 and 2.01 Å; nearest metal Zn at 2.80 Å", "initial-state_shift_in_r²SCAN_eV": -0.21, "shift_with_the_hole_eV": {"r²SCAN": -0.2, "LAK": -0.19, "HSE06": -0.2}}, {"line": "Ga 2p of atom 23", "neighbours": "O at 1.78, 1.87, 1.87 and 1.90 Å; nearest metal Ga at 2.81 Å", "initial-state_shift_in_r²SCAN_eV": -0.01, "shift_with_the_hole_eV": {"r²SCAN": -0.01, "LAK": -0.03, "HSE06": -0.01}}, {"line": "Zn 2p of atom 39", "neighbours": "O at 1.98, 1.99, 2.03, 2.05 and 2.29 Å; nearest metal Ga at 2.81 Å", "initial-state_shift_in_r²SCAN_eV": -0.11, "shift_with_the_hole_eV": {"r²SCAN": -0.06, "LAK": -0.03, "HSE06": -0.07}}, {"line": "Zn 2p of atom 45", "neighbours": "O at 1.90, 1.94, 1.95 and 2.10 Å; nearest metal Zn at 2.92 Å", "initial-state_shift_in_r²SCAN_eV": 0.1, "shift_with_the_hole_eV": {"r²SCAN": 0.05, "LAK": 0.02, "HSE06": 0.06}}, {"line": "O 1s of atom 77", "neighbours_(and_how_many_O_each_metal_has)": "Zn at 1.84 Å (3 O), Zn at 1.95 Å (4 O), Zn at 2.16 Å (5 O), In at 2.21 Å (6 O)", "initial-state_shift_in_r²SCAN_eV": -0.35, "shift_with_the_hole_eV": {"r²SCAN": -0.41, "LAK": -0.4, "HSE06": -0.44}}, {"line": "O 1s of atom 80", "neighbours_(and_how_many_O_each_metal_has)": "Ga at 1.83 Å (4 O), Ga at 1.84 Å (4 O), In at 2.21 Å (6 O)", "initial-state_shift_in_r²SCAN_eV": 0.25, "shift_with_the_hole_eV": {"r²SCAN": 0.46, "LAK": 0.49, "HSE06": 0.51}}, {"line": "O 1s of atom 82", "neighbours_(and_how_many_O_each_metal_has)": "Zn at 1.94 Å (4 O), Zn at 1.94 Å (4 O), Zn at 2.00 Å (4 O), In at 2.25 Å (5 O)", "initial-state_shift_in_r²SCAN_eV": -0.17, "shift_with_the_hole_eV": {"r²SCAN": -0.29, "LAK": -0.29, "HSE06": -0.31}}, {"line": "O 1s of atom 91", "neighbours_(and_how_many_O_each_metal_has)": "Ga at 1.84 Å (5 O), Zn at 1.96 Å (4 O), In at 2.09 Å (6 O)", "initial-state_shift_in_r²SCAN_eV": -0.3, "shift_with_the_hole_eV": {"r²SCAN": -0.27, "LAK": -0.25, "HSE06": -0.27}}, {"line": "O 1s of atom 98", "neighbours_(and_how_many_O_each_metal_has)": "Ga at 1.89 Å (4 O), Zn at 1.99 Å (4 O), In at 2.07 Å (5 O), Zn at 2.29 Å (5 O)", "initial-state_shift_in_r²SCAN_eV": 0.17, "shift_with_the_hole_eV": {"r²SCAN": 0.15, "LAK": 0.16, "HSE06": 0.2}}, {"line": "O 1s of atom 117", "neighbours_(and_how_many_O_each_metal_has)": "Ga at 1.83 Å (4 O), Zn at 1.89 Å (4 O), Zn at 1.95 Å (4 O)", "initial-state_shift_in_r²SCAN_eV": -0.24, "shift_with_the_hole_eV": {"r²SCAN": -0.16, "LAK": -0.17, "HSE06": -0.16}}, {"line": "O 1s of atom 148", "neighbours_(and_how_many_O_each_metal_has)": "Zn at 1.95 Å (4 O), Zn at 2.04 Å (4 O), In at 2.05 Å (5 O), In at 2.14 Å (6 O)", "initial-state_shift_in_r²SCAN_eV": -0.22, "shift_with_the_hole_eV": {"r²SCAN": -0.32, "LAK": -0.36, "HSE06": -0.31}}, {"line": "O 1s of atom 155", "neighbours_(and_how_many_O_each_metal_has)": "Zn at 1.83 Å (4 O), Zn at 1.91 Å (4 O), Zn at 1.92 Å (4 O)", "initial-state_shift_in_r²SCAN_eV": -0.69, "shift_with_the_hole_eV": {"r²SCAN": -0.71, "LAK": -0.73, "HSE06": -0.76}}], "initial-state_shifts_of_all_its_atoms_in_r²SCAN_eV": {"In": {"atoms": 18, "standard_deviation": 0.32, "least": -0.66, "most": 0.62, "mean_by_neighbours,_where_three_or_more_have_them": {"the 5 with 5 O": 0.01, "the 11 with 6 O": -0.08}}, "Ga": {"atoms": 18, "standard_deviation": 0.23, "least": -0.34, "most": 0.62, "mean_by_neighbours,_where_three_or_more_have_them": {"the 15 with 4 O": -0.03, "the 3 with 5 O": 0.15}}, "Zn": {"atoms": 36, "standard_deviation": 0.25, "least": -0.45, "most": 0.8, "mean_by_neighbours,_where_three_or_more_have_them": {"the 30 with 4 O": -0.04, "the 4 with 5 O": -0.03}}, "O": {"atoms": 90, "standard_deviation": 0.34, "least": -0.84, "most": 0.79, "mean_by_neighbours,_where_three_or_more_have_them": {"the 6 with Ga2Zn": 0.03, "the 5 with GaZn2": -0.27, "the 4 with GaZn3": 0.3, "the 3 with In2Ga": -0.37, "the 7 with In2GaZn": 0.23, "the 3 with In2Zn": -0.54, "the 7 with In2Zn2": 0.07, "the 4 with InGa2": 0.0, "the 4 with InGa2Zn": 0.4, "the 14 with InGaZn": -0.2, "the 10 with InGaZn2": 0.32, "the 11 with InZn3": 0.02, "the 3 with Zn4": 0.08}}}, "mean_binding_energy_of_O_1s_less_a_metal_line's,_less_the_same_in_its_crystalline_oxide_eV": {"In 3d, against In₂O₃": {"r²SCAN": 0.13, "LAK": 0.12, "HSE06": 0.11}, "Ga 2p, against β-Ga₂O₃": {"r²SCAN": -0.2, "LAK": -0.2, "HSE06": -0.22}, "Zn 2p, against ZnO": {"r²SCAN": -0.35, "LAK": -0.35, "HSE06": -0.34}}, "mean_seconds_for_one_hole_on_16_vCPUs,_with_the_last_two_starting_from_r²SCAN's_orbitals": {"the start in PBEsol": 239, "r²SCAN": 409, "LAK": 485, "HSE06": 2493}, "run_times": ["r²SCAN ground state, with core levels and field gradients, in VASP (162 atoms): 581 s on 16 vCPUs (AMD EPYC).", "single points with a core hole in r²SCAN, then LAK, then HSE06, in VASP, 14 runs (162 atoms): 2,920 to 4,602 s each on 16 vCPUs (AMD EPYC, Intel Xeon).", "LAK ground state, with core levels and field gradients, in VASP (162 atoms): 660 s on 16 vCPUs (Intel Xeon).", "HSE06 ground state, with core levels and field gradients, in VASP (162 atoms): 3,843 s on 16 vCPUs (AMD EPYC)."]}